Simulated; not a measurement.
{"material": "amorphous Al₅₀Y₅₀ oxide", "nominal_atomic_percent": {"Al": 20.0, "O": 60.0, "Y": 20.0}, "how_its_cells_were_made": "The learned potential PET-MAD-S 1.6 cooled 6 melts of about 100 atoms (starting temperature 3400 to 4000 K) at 74 to 88 K/ps, with its pressure corrected to DFT's, to 45% of their starting temperature, and then to 300 K in a few ps. VASP, in r²SCAN+rVV10 without spin, then relaxed each glass's atoms and volume at 0 K. Springs kept the hot anions from pairing. So fast a quench leaves more disorder than a real glass has, and the composition may really crystallise or unmix.", "cell": "Number 4 of 6. One cell's values scatter about the glass's.", "atoms_in_the_cell": {"Al": 20, "O": 60, "Y": 20}, "structure": {"method": "A learned potential's quench, last relaxed in r²SCAN+rVV10 by our DFT code.", "cubic_cell_side_angstrom": 10.846, "positions_angstrom": {"Al": [[7.7, 9.6, 0.63], [5.32, 0.53, 1.79], [3.39, 6.39, 3.29], [0.43, 8.88, 9.58], [5.99, 5.12, 4.39], [3.63, 9.27, 3.04], [0.4, 9.56, 1.96], [5.37, 7.76, 8.62], [6.65, 1.27, 9.86], [2.53, 8.35, 7.19], [3.72, 1.98, 10.33], [7.76, 0.52, 6.5], [5.94, 1.96, 4.56], [3.58, 5.97, 0.31], [7.06, 5.74, 7.15], [5.05, 10.55, 7.94], [3.57, 0.37, 5.48], [4.76, 2.85, 7.47], [1.0, 8.18, 4.41], [1.08, 0.91, 9.01]], "O": [[10.59, 3.95, 6.85], [6.53, 10.14, 7.01], [7.45, 8.02, 0.0], [9.58, 4.43, 3.84], [4.55, 7.73, 3.32], [5.62, 1.32, 8.4], [10.48, 5.12, 9.53], [6.75, 10.38, 1.86], [4.34, 5.04, 3.89], [4.23, 7.69, 7.24], [9.71, 6.54, 2.04], [7.72, 10.69, 10.04], [10.56, 7.08, 5.07], [7.33, 0.93, 4.84], [9.98, 7.86, 8.9], [6.71, 3.53, 4.61], [8.22, 2.02, 7.27], [10.66, 3.8, 1.49], [8.93, 1.73, 2.23], [5.06, 6.3, 9.49], [7.01, 5.67, 3.07], [4.77, 1.75, 5.87], [2.57, 5.58, 1.84], [0.14, 2.25, 9.77], [5.8, 4.36, 7.45], [7.52, 8.68, 4.22], [8.53, 5.56, 6.14], [1.79, 6.66, 7.23], [1.99, 6.7, 4.19], [0.59, 0.44, 1.53], [0.91, 8.71, 0.41], [7.6, 5.26, 0.52], [10.54, 9.52, 3.74], [1.98, 8.87, 8.79], [5.18, 1.84, 2.97], [2.71, 0.68, 9.72], [1.91, 8.95, 2.92], [2.75, 2.72, 0.73], [5.06, 9.38, 9.28], [7.94, 5.19, 8.67], [1.63, 9.03, 5.83], [9.1, 10.22, 6.65], [5.29, 1.35, 0.2], [1.74, 3.58, 3.71], [7.77, 2.57, 10.21], [2.1, 1.0, 4.81], [4.91, 4.91, 0.93], [3.21, 3.6, 6.93], [6.17, 6.33, 5.61], [4.08, 7.61, 0.69], [1.09, 1.25, 7.33], [9.31, 9.76, 1.32], [3.95, 10.32, 1.67], [4.4, 10.11, 4.39], [10.25, 1.68, 4.86], [4.28, 3.25, 9.25], [2.5, 5.52, 9.89], [3.65, 10.31, 6.98], [6.92, 7.54, 7.78], [10.67, 10.52, 9.39]], "Y": [[10.55, 6.16, 7.21], [9.31, 3.41, 8.69], [1.49, 2.92, 5.92], [8.84, 3.32, 5.5], [8.51, 10.5, 3.42], [9.68, 0.96, 0.27], [5.71, 8.48, 5.39], [3.65, 3.51, 2.48], [0.27, 10.76, 5.85], [6.21, 4.41, 9.85], [8.63, 6.79, 4.19], [6.12, 6.78, 1.39], [0.35, 2.04, 2.94], [8.44, 3.96, 2.07], [3.48, 5.5, 7.95], [9.23, 6.5, 10.71], [8.28, 9.16, 8.36], [0.52, 5.43, 3.06], [1.15, 4.03, 10.67], [3.15, 9.37, 10.67]]}}, "density": {"method": "The volume that VASP's r²SCAN+rVV10 gave after the learned potential's quench.", "known_error": "It was 4% from the measured density (root mean square) in 45 oxide glasses and dense films.", "g_per_cm3": 4.27}, "thermal_conductivity": {"method": "Calculated by the harmonic theory of Allen and Feldman, in r²SCAN+rVV10 without spin, by our plane-wave PAW DFT code. That relaxed the cell's atoms again at its volume, to 0.003 eV/Å, and found its force constants by perturbation theory, at 500 eV and Γ. They were interpolated to 4×4×4 wavevectors, with the long-ranged forces of the Born charges. A mode's diffusivity sums its couplings to the others by the heat flux, and we gave that sum's delta function a Gaussian's standard deviation of 1.2 meV, which is four spacings of the lower half of the modes. The modes have Bose–Einstein statistics, and the structure is frozen at every temperature. Anharmonicity, the long free paths of sound waves, any electrons' heat and a film's interfaces are left out.", "known_error": "It usually reads low, and it failed its check on films. For about 55 bulk oxide glasses at room temperature, it gave a median 0.8 of the measured value, and 0.65 to 1.1 for eight in ten. About a quarter of those were measured as diffusivities, which we multiplied by our own heat capacities. For 19 oxide and nitride films the median was 0.8 too, but that range was 0.5 to 1.6, and it predicted the changes between one laboratory's films no better than assuming none. In–Zn and In–Ga–Zn oxides read 0.45 to 0.75, and no oxide of Hf or Zr could be checked. Other temperatures are nearly unchecked, and the cold values can be much lower still, as Si₃N₄'s was at 100 K.", "at_300_k_w_per_m_k": 0.967, "along_x_y_and_z_at_300_k_w_per_m_k": [0.962, 0.941, 0.997], "by_temperature_w_per_m_k": {"100 K": 0.461, "150 K": 0.656, "200 K": 0.796, "250 K": 0.896, "300 K": 0.967, "400 K": 1.06, "500 K": 1.11, "600 K": 1.14}}, "dielectric_response": {"method": "Perturbation theory in r²SCAN+rVV10 by our DFT code, on a shifted 2×2×2 mesh, with the ions' part from the harmonic modes at Γ. One soft mode can dominate that part in a cell.", "known_error": "These weren't themselves checked against measurements. In 356 oxide cells both constants were a median 2% above those of a method in VASP, whose static constant erred by about 25% against measured oxides. That one was 1.6 to 1.8 times too high for five of nine films with much La or Zr, and only 0.4 to 0.6 of the four highest measured constants, those of Nb₂O₅, SrTa₂O₆, LaLuO₃ and a bismuth borate.", "electronic_dielectric_constant": 3.37, "static_dielectric_constant": 14.1, "mean_born_charges_e": {"Al": 2.75, "O": -2.12, "Y": 3.62}}, "run_times": ["r²SCAN+rVV10 relaxation, perturbation theory with a field and Allen–Feldman sums in our DFT code (100 atoms): 340 s on 16 vCPUs (AMD EPYC)."]}